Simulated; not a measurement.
{"formula": "Ba3SbN", "space_group": "Pm-3m", "property": "band gap", "method": {"name": "HSE06, without phonons or spin–orbit coupling, but for the values that name the coupling", "program": "dft", "known_error": "In our tests on 27 semiconductors to which it gave under 1 eV, HSE06 missed the measured gap by 0.2 eV on average."}, "notes": ["The change that spin–orbit coupling makes to the gap is from HSE06 made self-consistent with it."], "caution": "The crystal's structure or ground state is in some doubt; see the notes after the results.", "values": {"band_gap_eV": 0.49, "gap_type": "direct", "valence_top_at": "Γ", "conduction_bottom_at": "Γ", "least_direct_gap_eV": 0.49, "band_gap_with_spin_orbit_eV": 0.46, "least_direct_gap_with_spin_orbit_eV": 0.46}, "structure": {"cell": {"a": 5.479}, "sites": [["Ba", "3c", 0, 0.5, 0.5], ["Sb", "1a", 0, 0, 0], ["N", "1b", 0.5, 0.5, 0.5]], "relaxed_in": "r²SCAN+rVV10", "starting_structure": "a calculated one from the Materials Project"}, "ground_state": {"method": "r²SCAN+rVV10", "program": "dft", "energy_above_hull_meV_per_atom": 63, "band_gap_eV": 0.0, "band_gap_with_spin_orbit_eV": 0.0, "magnetic_order": "none"}, "notes_on_the_results": {"notes": ["The remaining notes are on the crystal's structure and ground state.", "The crystal lies 63 meV per atom above another structure of this formula, one from the Materials Project in space group P6_3/mmc.", "The ground state's bands, in r²SCAN+rVV10, touch or overlap only slightly, and that functional can close a real gap."]}, "run_times": {"this_property": ["HSE06 single point with band energies, 2 runs (5 atoms, 5×5×5 k-mesh): 11 s (bands at 1 k-point) and 23 s (bands at 3 k-points) on 16 vCPUs (Intel Xeon).", "HSE06+SOC single point (5 atoms, 5×5×5 k-mesh): 93 s on 16 vCPUs (Intel Xeon).", "HSE06+SOC single point with band energies (5 atoms, 5×5×5 k-mesh, bands at 3 k-points): 96 s on 16 vCPUs (Intel Xeon).", "Together these used 59 vCPU-minutes."]}}